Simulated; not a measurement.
{"material": "amorphous Sb₃₂Ge₂₀Te₄₈", "family": "selector and phase-change alloys", "design": {"base": "Te", "second": "Sb", "second_percent": 32, "third": "Ge", "third_percent": 20, "fourth": null, "fourth_percent": 0}, "nominal_atomic_percent": {"Ge": 20.0, "Sb": 32.0, "Te": 48.0}, "method": "One cell of this glass, which learned potentials quenched from the melt and DFT then relaxed. One cell's values scatter about the glass's. The melts were cooled under a load, which was chosen to bring six trial glasses near their measured densities. So fast a quench leaves more disorder than a real glass has, and the composition may really crystallise or unmix. VASP then calculated the cells in r²SCAN+rVV10 at one k-point, without spin. A cell counts as relaxed if no force is over 0.15 eV/Å. A learned potential proposes how the ions follow a strain or a field, and directions in which it slides are pinned. That can leave one cell's modulus a fifth too high. The moduli are Voigt's averages, an upper bound. Neighbours are counted within 0.4 Å of the sum of their covalent radii but not across four-membered rings, and their means are over the atoms. The mean bond length averages each kind of bond's median. The formation energy is from the elements' crystals and molecules, whose runs had their own cutoff and k-meshes, with no correction. The electrons' responses are plain r²SCAN's. The spectrum is of independent electrons on a finer mesh, with the empty bands raised by HSE06's shift. Tauc's line is fitted where α is 100,000 to 400,000 per cm. The index is at 1550 nm, from that spectrum alone. The index leaves out the defects' absorption, below the Tauc gap or under 0.25 eV in r²SCAN. A nearly gapless cell's index can be a fifth from the others'.", "check_against_measurements": {"summary": "Against measurements on chalcogenide films and glasses, this method's mean error, and its root-mean-square error in a change, were: density 3% low and 4% (32 cases, and 1 with no value); Young's modulus 14% low and 20% (32 cases); index 7% high and 11% (18 cases); dielectric constant κ 4% high and 24% (8 cases, and 2 with no value); Tauc gap 22% low and 29% (27 cases). Over amorphous materials of all sorts, they were 1% high and 2% for 50 bond lengths, and 1% high and 13% for 53 coordination numbers. Between like materials the Tauc gap did no better than predicting no change. There were too few cases to judge dielectric constant κ. No formation energy or thermal conductivity was compared.", "properties": {"density": {"bar": "met", "least_change_taken_as_resolved": "10%"}, "Young's modulus": {"bar": "missed, with an error in a change of 20%, against a bar of 13% and 44% for predicting no change", "least_change_taken_as_resolved": "22%"}, "refractive index": {"bar": "missed, with an error in a change of 11%, against a bar of 3.5% and 22% for predicting no change", "least_change_taken_as_resolved": "13%"}, "mean bond length": {"bar": "missed, with an error in a change of 2.7% among films, against a bar of 2% and 22% for predicting no change", "least_change_taken_as_resolved": "4%"}, "mean coordination number": {"bar": "missed, with an error in a change of 13% (15% among films), against a bar of 10% and 69% for predicting no change", "least_change_taken_as_resolved": "17%"}}, "failed": {"Tauc gap, between like materials": "an error in a change of 29%, against a bar of 9% and 24% for predicting no change"}}, "atoms_in_the_cell": {"Ge": 20, "Sb": 32, "Te": 48}, "density_g_per_cm3": 5.682, "youngs_modulus_gpa": 22.407, "mean_coordination": 2.88, "mean_bond_length_angstrom": 2.83, "formation_energy_ev_per_atom": 0.049, "bulk_modulus_gpa": 18.271, "shear_modulus_gpa": 8.647, "failures": [], "structure_from_the_learned_potential": {"cubic_cell_side_angstrom": 14.83, "positions_angstrom": {"Ge": [[10.78, 14.164, 12.443], [12.642, 12.235, 13.628], [12.307, 9.075, 7.383], [0.668, 4.0, 0.683], [1.468, 11.766, 4.756], [0.274, 11.343, 7.136], [12.95, 3.925, 0.102], [2.635, 0.914, 5.053], [10.358, 1.73, 12.89], [7.809, 4.384, 8.201], [3.736, 5.682, 14.296], [7.206, 10.459, 9.654], [11.82, 6.917, 6.25], [14.445, 8.721, 3.974], [6.442, 8.063, 6.652], [9.123, 1.182, 9.481], [13.375, 5.379, 2.926], [13.896, 12.599, 9.189], [13.03, 12.679, 2.798], [5.762, 0.854, 7.18]], "Sb": [[9.972, 7.076, 4.341], [12.968, 2.863, 9.147], [3.988, 11.018, 1.902], [1.883, 3.907, 11.128], [9.964, 11.844, 4.395], [2.668, 8.565, 5.183], [1.745, 14.605, 1.269], [14.471, 9.303, 11.465], [10.694, 9.079, 0.063], [12.783, 14.552, 6.312], [8.901, 6.989, 11.592], [4.35, 4.615, 6.122], [9.042, 4.567, 1.286], [2.595, 5.954, 3.867], [5.135, 6.656, 2.661], [10.176, 10.282, 8.537], [14.804, 5.142, 9.311], [13.301, 2.648, 6.266], [2.406, 1.623, 9.044], [4.102, 5.538, 10.251], [6.548, 9.096, 13.973], [2.968, 10.302, 9.761], [6.045, 1.745, 11.257], [7.159, 14.305, 9.959], [12.164, 2.052, 1.864], [5.292, 3.244, 8.835], [6.638, 11.514, 0.766], [3.87, 2.125, 13.67], [7.114, 13.221, 6.555], [9.982, 12.845, 7.119], [5.235, 13.27, 13.743], [11.236, 7.431, 9.946]], "Te": [[2.402, 8.346, 11.692], [13.882, 9.674, 14.234], [13.005, 10.791, 5.513], [11.977, 11.11, 10.678], [5.173, 10.959, 11.429], [7.379, 12.839, 3.792], [3.282, 14.298, 7.328], [5.269, 2.042, 4.82], [10.614, 3.858, 3.562], [7.035, 7.695, 9.518], [8.887, 9.271, 5.796], [0.09, 14.09, 4.46], [8.197, 8.153, 1.35], [5.661, 10.963, 7.431], [10.893, 5.318, 8.107], [1.122, 1.532, 13.947], [9.119, 9.694, 12.409], [14.092, 5.937, 5.521], [9.222, 1.815, 0.415], [0.017, 8.834, 8.161], [10.965, 5.62, 14.391], [5.675, 5.288, 12.616], [13.686, 14.157, 0.654], [3.569, 7.385, 7.577], [4.973, 0.493, 0.895], [7.097, 5.432, 5.746], [5.342, 9.08, 4.185], [0.544, 10.811, 2.406], [0.683, 6.834, 1.815], [9.039, 3.249, 11.139], [3.817, 3.9, 1.355], [14.727, 2.737, 3.084], [1.359, 3.007, 6.55], [13.295, 6.314, 11.533], [8.258, 13.288, 12.352], [14.686, 0.602, 9.818], [12.838, 2.512, 12.749], [3.635, 0.142, 11.37], [3.905, 8.1, 0.5], [12.046, 8.15, 2.707], [3.813, 12.906, 4.06], [11.058, 14.606, 4.051], [10.624, 11.869, 0.615], [11.267, 14.625, 9.879], [2.559, 12.326, 14.494], [0.951, 12.02, 11.027], [1.298, 5.687, 13.28], [8.88, 2.093, 7.072]]}}, "structure_relaxed_by_dft": {"cubic_cell_side_angstrom": 14.967, "positions_angstrom": {"Ge": [[10.856, 14.213, 12.384], [12.797, 12.218, 13.669], [12.509, 9.285, 7.406], [0.642, 3.829, 0.781], [1.621, 11.866, 4.78], [0.394, 11.653, 7.249], [13.001, 3.766, 0.129], [2.615, 1.149, 5.212], [10.36, 1.653, 12.855], [7.791, 4.427, 8.307], [3.628, 5.727, 14.417], [7.311, 10.564, 9.756], [12.011, 7.083, 6.305], [14.742, 8.617, 3.753], [6.641, 8.192, 6.665], [9.154, 1.202, 9.413], [13.425, 5.329, 3.116], [14.114, 12.665, 9.409], [13.385, 12.56, 2.778], [5.794, 0.998, 7.166]], "Sb": [[10.275, 7.329, 4.276], [13.145, 2.863, 9.302], [4.22, 11.046, 1.965], [1.82, 3.934, 11.319], [10.271, 12.212, 4.416], [2.729, 8.687, 5.111], [1.87, 14.507, 1.219], [14.491, 9.319, 11.59], [10.777, 9.075, 0.166], [13.302, 14.717, 6.561], [8.882, 7.007, 11.579], [4.397, 4.971, 6.245], [9.039, 4.555, 1.141], [2.742, 5.978, 3.943], [5.211, 6.738, 2.652], [10.285, 10.277, 8.583], [14.926, 5.21, 9.452], [13.573, 2.658, 6.4], [2.469, 1.527, 9.23], [3.993, 5.605, 10.355], [6.643, 9.138, 14.138], [2.943, 10.366, 10.026], [6.103, 1.736, 11.378], [7.143, 14.49, 9.909], [12.026, 1.928, 1.93], [5.229, 3.227, 8.996], [6.838, 11.572, 0.795], [3.959, 2.156, 13.873], [7.231, 13.393, 6.603], [10.084, 12.903, 7.219], [5.414, 13.327, 13.877], [11.25, 7.499, 9.994]], "Te": [[2.301, 8.277, 11.804], [13.827, 9.679, 14.371], [13.23, 11.109, 5.677], [12.066, 11.244, 10.781], [5.246, 10.951, 11.57], [7.704, 13.283, 3.822], [3.298, 14.478, 7.395], [5.155, 2.189, 4.847], [10.347, 3.66, 3.488], [7.03, 7.79, 9.557], [8.965, 9.403, 5.743], [0.098, 14.161, 4.358], [8.244, 8.149, 1.378], [5.781, 11.112, 7.49], [10.919, 5.426, 8.105], [1.18, 1.485, 14.188], [9.185, 9.647, 12.539], [14.294, 6.099, 5.603], [9.241, 1.796, 0.24], [0.02, 9.141, 8.305], [11.16, 5.667, 14.644], [5.576, 5.434, 12.683], [13.94, 14.066, 0.617], [3.515, 7.5, 7.552], [4.995, 0.422, 0.901], [7.215, 5.553, 5.826], [5.455, 9.179, 4.183], [0.646, 10.942, 2.389], [0.47, 6.773, 1.862], [9.109, 3.23, 11.111], [3.906, 3.938, 1.339], [14.591, 2.793, 3.226], [1.435, 3.16, 6.802], [13.384, 6.368, 11.639], [8.365, 13.216, 12.092], [14.804, 0.519, 10.028], [12.864, 2.368, 12.892], [3.711, 0.086, 11.588], [3.828, 8.13, 0.54], [12.063, 9.038, 2.912], [3.89, 13.082, 3.919], [11.174, 0.037, 4.733], [10.559, 11.963, 0.261], [11.384, 14.914, 9.84], [2.75, 12.289, 14.567], [0.988, 12.074, 11.325], [1.131, 5.652, 13.493], [8.77, 2.218, 7.048]]}}, "run_times": ["melt and quench on a learned NEP in LAMMPS, and an anneal on PET-MAD-S 1.6, 6 runs (100 atoms): 850 to 1,201 s each on 4 vCPUs (AMD EPYC).", "r²SCAN+rVV10 relaxation in VASP, 5 runs (100 atoms): 815 to 3,032 s each on 16 vCPUs (AMD EPYC).", "r²SCAN response to a field in VASP, 3 runs (100 atoms): 2,767 to 3,432 s each on 16 vCPUs (AMD EPYC).", "r²SCAN+rVV10 force constants in VASP, 3 runs (100 atoms): 541 to 932 s each on 16 vCPUs (AMD EPYC, Intel Xeon).", "r²SCAN+rVV10 elastic constants in VASP, 5 runs (100 atoms): 1,287 to 1,526 s each on 16 vCPUs (AMD EPYC, Intel Xeon).", "HSE06 levels in VASP, 3 runs (100 atoms): 162 to 202 s each on 16 vCPUs (AMD EPYC, Intel Xeon).", "r²SCAN optical spectrum in VASP, 3 runs (100 atoms): 347 to 640 s each on 16 vCPUs (AMD EPYC, Intel Xeon)."]}